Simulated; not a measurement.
{"reaction": "[PtCl₄(OH)₂]²⁻ + Cl⁻ + H⁺ ⇌ [PtCl₅(OH)]²⁻ + H₂O", "what": "Exchange of hydroxide, oxide or water for Cl⁻, and a proton, to give Pt(IV) with 5 × chloride, at a net charge of −2", "ligand": {"name": "chloride", "as_a_neutral_molecule": "HCl", "SMILES_without_its_movable_protons,_and_with_its_donors_numbered": "[Cl-:1]"}, "about": "An equilibrium in water at 25 °C and infinite dilution, of the sort that decides what wet etches, cleans and polishes dissolve and keep in solution. A complex here has one central atom, and is given in its lowest form found, with whatever number of bound waters that has. Ions and ligands are crossed to fill series, so many of these species would really precipitate, polymerise or react further, or form too slowly to be seen, and none of that is considered.", "series": ["Exchange of hydroxide, oxide or water for Cl⁻, and a proton, to give M(IV) with 5 × chloride, at a net charge of −2", "Exchange of hydroxide, oxide or water for L, with a charge of −1, and a proton, to give Pt(IV) with 5 × L, at a net charge of −2", "Exchange of hydroxide, oxide or water for Cl⁻, and a proton, to give Pt(IV) with n × chloride, at a net charge of −2", "Exchange of hydroxide, oxide or water for Cl⁻, and a proton, to give Pt(IV) with 5 × chloride, at a net charge of q"], "method": {"solvent": "There are two models of the water, both inside a continuum. The fuller one gives each solute 12 explicit outer waters, beyond any that are bound to its centre. The other has no outer waters. The continuum has no hydrogen bonds, and hydrates small or highly charged ions too weakly, so without outer waters a reaction that neutralises charge is often too favourable by many powers of ten.", "structures": "The learned potential OrbMol-v2, with a cheap continuum and corrections from DFT, searched the number of bound waters, the donors, the protons' places, the shape and the conformation. The lowest forms were then relaxed in B3LYP-D4 by PySCF, in C-PCM water with SMD's radii, with def2-SVP on H to F, def2-TZVP on heavier atoms (less the main groups' f functions), and diffuse functions on N, chalcogens and halogens. They were ranked by their free energy in ωB97M-V, the main method, less 8 kJ/mol for each bound water, which is our estimate of its gain from outer waters. The lowest was given outer waters, as were any close second and any likely form with one or two more bound waters, which may last only among outer ones. The lowest of those was then taken, by that method and the potential's vibrations, or by DFT's own where those were in doubt. It's used in every method. The model with no outer waters uses the form from which that cluster was begun, which needn't be its own lowest. Except under its clusters, a species is described below as it is with no outer waters.", "outer_waters": "The learned potential searched about 250 arrangements of the outer waters on that form, and B3LYP-D4 relaxed the whole of the likeliest cluster in which the solute keeps its protons and ligands. Its vibrations are from one-sided differences of DFT's forces, less the potential's estimate of their anharmonic error. A solute X has the chemical potential of X(H₂O)₁₂, less that of (H₂O)₁₂ at a twelfth of the liquid's concentration. One minimum so stands for the liquid's many arrangements. Bound waters may come off as it relaxes, which leaves more than 12 outer ones, and those further ones are subtracted at water's own chemical potential. The solute's conformation isn't searched again among the waters, so it may keep an inner hydrogen bond that they would really open. A free ligand, or an ion with only water's ligands, usually has the mean of two or three independent searches. Any CCSD(T) value with outer waters is ωB97M-V's, plus what CCSD(T) changes in the reaction without them, in which each proton is for this counted as H₃O⁺ less H₂O. There is none if a species has another form among the waters.", "free_energies": "All methods share the terms for nuclear motion: a rigid rotor with B3LYP-D4's unscaled harmonic vibrations, from differences of its forces, with Grimme's free-rotor entropy for modes under about 100 cm⁻¹. Small imaginary wavenumbers, which waters' nearly free turns often give, count as real. The terms include the spin's multiplicity and the symmetry number, which for a complex and its clusters is that of its donors on the nearest ideal polyhedron, halved if it's chiral and its ligand isn't. A linear complex has the whole molecule's, if that is larger. Other forms, conformers and orbital degeneracy aren't counted. Solutes are at 1 mol/L, and water is the pure liquid.", "stand_ins": "So it searched again, with a closed-shell element standing in for the centre, for the forms and outer waters of [PtCl₄(OH)₂]²⁻, and for the forms and outer waters of [PtCl₅(OH)]²⁻. DFT relaxed both results with the real element, and the second was taken if it was clearly lower or a new form.", "energies": "Final energies are single points by PySCF, in the def2-TZVPD basis with density fitting, in SMD's continuum of water at 25 °C, with SMD18's radii for Br and I and at least 2 Å for each metal. Elements past Kr have def2's scalar-relativistic core potentials, and there is no other relativity, no spin–orbit coupling and no counterpoise correction. The second continuum is C-PCM, with 1.2 times the van der Waals radii (1.32 Å for H, and at least 2.4 Å for metals) and no surface tensions. The values in a vacuum are on the same structures. There most ions with two or more negative charges don't bind their last electrons, which only the basis holds in. CCSD(T) is a composite estimate of its basis limit in a vacuum, with ωB97M-V's solvation energy added: Hartree–Fock in quadruple zeta, MP2's correlation extrapolated from triple and quadruple zeta (both by PySCF), and Psi4's DLPNO-CCSD(T) less its local MP2 in triple zeta, with its normal cut-offs, but for a tight one on pairs and looser ones on triples. The bases are jun-cc-pV(n+d)Z for H, B to F and Al to Cl, cc-pwCVnZ for the d block, and aug-cc-pwCVnZ less its highest diffuse shell for the heavier p block, with core potentials from Cu on. The d block's outer cores and the heavier p block's d shells are correlated, and other cores are frozen. On 14 small reactions of ours, the local approximation was 0.014 eV (0.6% of their mean size) from canonical CCSD(T) on average, and at most 0.04 eV (3%), and bound every complex a little too weakly.", "water": "With outer waters, a water molecule's chemical potential is the step from (H₂O)₁₂ to (H₂O)₁₃, by the means of about 16 searches of each. Without them, it's that of one molecule in the continuum, at 55.34 mol/L.", "protons": "With outer waters, the proton's chemical potential is calculated, as the step from (H₂O)₁₂ to H⁺(H₂O)₁₂. Without them it isn't calculated: its hydration free energy is −1112.5 kJ/mol, which Tissandier and colleagues derived from measurements (as given by Kelly, Cramer and Truhlar, J. Phys. Chem. B 111, 408).", "properties": "Charges, spins and Wiberg's bond orders are of ωB97M-V's orbitals in SMD, in intrinsic atomic orbitals that are built on the free atoms' Hartree–Fock orbitals. The frontier levels are that calculation's too, where the lowest empty one is often a diffuse state, and the dipole is about the centre of mass.", "tests": "Of 464 species that were searched again with twice the starts, 13 came out over 14 kJ/mol lower with outer waters, which is 2.5 powers of ten in a constant, and 13 as much higher. The largest fall was 25 kJ/mol. Of 925 searches of outer waters on ions that had several, 1 ended over 25 kJ/mol above their middle one, or the lower of two. Such a stray is left out, but wouldn't be noticed in a complex with a ligand, which nearly always has only one. In 189 reactions with no outer waters, ωB97M-V/def2-QZVPPD was 2.9 kJ/mol from the main method on average (4.2% of their free energies' mean size). In 189 reactions with no outer waters, ωB97M-V by Psi4 was 0.9 kJ/mol from the main method on average (1.3% of their free energies' mean size).", "runs": "The runs below include those on rival forms, whose warnings needn't apply to the forms that are used."}, "results": [{"model": "with 12 outer waters", "equation": "[PtCl₄(OH)₂]²⁻ + Cl⁻ + H⁺ ⇌ [PtCl₅(OH)]²⁻ + H₂O", "known_error": "We found too few measured constants of this sort to check it. As a rough guide, this is the check of our binding constants. Against 553 binding constants that were measured, or follow from measured constants, ωB97M-V's values with 12 outer waters were 2.5 powers of ten off on average (50% of their mean size), with a mean error of +1.8.", "scatter": "Independent searches of one solute's outer waters scatter by about 6 kJ/mol, which here is a standard deviation of about 1.5 in the value.", "log₁₀ K of exchange": {"ωB97M-V": 3.5, "PBE0-D3(BJ)": 2.8, "r²SCAN-D4": 0.7, "CCSD(T)": 5.7}, "agreement": "The 4 methods agree in sign, and span 5.0, or 143% of ωB97M-V's value. They share the structures and the model of the water, whose errors aren't in that spread."}, {"model": "with no outer waters", "equation": "[PtCl₄(OH)₂]²⁻ + Cl⁻ + H⁺ ⇌ [PtCl₅(OH)]²⁻ + H₂O", "known_error": "We found too few measured constants of this sort to check it. As a rough guide, this is the check of our binding constants. Against 553 binding constants that were measured, or follow from measured constants, ωB97M-V's values with no outer waters were 9.3 powers of ten off on average (185% of their mean size), with a mean error of +9.3.", "log₁₀ K of exchange": {"ωB97M-V": 11.4, "PBE0-D3(BJ)": 14.7, "r²SCAN-D4": 13.0, "LC-ωPBE-D3(BJ)": 14.4, "CCSD(T)": 15.3}, "agreement": "The 5 methods agree in sign, and span 3.9, or 34% of ωB97M-V's value. They share the structures and the model of the water, whose errors aren't in that spread.", "in_another_continuum": {"ωB97M-V in C-PCM": 8.9}}], "free_energy's_parts_kJ_per_mol": {"ωB97M-V energy in a vacuum": -1499.2, "ωB97M-V SMD solvation": 274.4, "the protons' cited hydration": 1112.5, "B3LYP-D4 nuclear motion, with spin and symmetry": 47.0, "total with no outer waters": -65.3, "ωB97M-V change to the model with outer waters": 45.4, "total with 12 outer waters": -19.9}, "species": [{"species": "[PtCl₄(OH)₂]²⁻", "spin": "singlet", "spins_tried": ["singlet"], "coordination_number": 6, "shape": "octahedral", "opposite_each_other": ["Cl and Cl", "Cl and OH", "Cl and OH"], "bonds_to_the_centre": [{"donor": "Cl", "B3LYP-D4_lengths_Å": [2.372, 2.373, 2.383, 2.383], "ωB97M-V_bond_orders": [0.47, 0.47, 0.44, 0.44]}, {"donor": "OH", "B3LYP-D4_lengths_Å": [2.019, 2.019], "ωB97M-V_bond_orders": [0.49, 0.49]}], "ωB97M-V_charges_e": {"Pt": 1.37, "Cl, on average": -0.56, "OH, on average": -0.56}, "most_positive_proton": {"on": "O", "ωB97M-V_charge_e": 0.373, "B3LYP-D4_bond_length_Å": 0.97}, "ωB97M-V_levels_eV": {"highest filled": -9.504, "lowest empty": -0.54}, "ωB97M-V_dipole_D": 1.76, "ωB97M-V_SMD_solvation_energy_kJ_per_mol": -746.1, "CCSD_T1_diagnostic": 0.017, "B3LYP-D4_zero_point_energy_kJ_per_mol": 81.1, "symmetry_number": 2, "searched": {"relaxations by the learned potential": 704, "constitutions ranked by DFT": 10, "forms that DFT began to relax": 17}, "its_clusters_with_outer_waters": [{"hydrogen_bonds_given_to_the_outer_waters": 0, "hydrogen_bonds_taken_from_them": 8, "ωB97M-V_charge_on_them_e": -0.49, "B3LYP-D4_bonds_to_the_centre_Å": {"Cl": [2.356, 2.361, 2.368, 2.371], "OH": [2.023, 2.024]}, "ωB97M-V_chemical_potential_less_that_with_no_outer_waters_kJ_per_mol": -16.9}]}, {"species": "Cl⁻", "spin": "singlet", "ωB97M-V_most_negative_donor's_charge_e": -1.0, "ωB97M-V_levels_eV": {"highest filled": -8.9, "lowest empty": 2.17}, "ωB97M-V_dipole_D": 0.0, "ωB97M-V_SMD_solvation_energy_kJ_per_mol": -269.7, "CCSD_T1_diagnostic": 0.0066, "B3LYP-D4_zero_point_energy_kJ_per_mol": 0.0, "symmetry_number": 1, "its_clusters_with_outer_waters": [{"hydrogen_bonds_given_to_the_outer_waters": 0, "hydrogen_bonds_taken_from_them": 4, "ωB97M-V_charge_on_them_e": -0.25, "ωB97M-V_chemical_potential_less_that_with_no_outer_waters_kJ_per_mol": -32.2}, {"hydrogen_bonds_given_to_the_outer_waters": 0, "hydrogen_bonds_taken_from_them": 4, "ωB97M-V_charge_on_them_e": -0.27, "ωB97M-V_chemical_potential_less_that_with_no_outer_waters_kJ_per_mol": -30.5}, {"hydrogen_bonds_given_to_the_outer_waters": 0, "hydrogen_bonds_taken_from_them": 4, "ωB97M-V_charge_on_them_e": -0.26, "ωB97M-V_chemical_potential_less_that_with_no_outer_waters_kJ_per_mol": -31.9}]}, {"species": "[PtCl₅(OH)]²⁻", "spin": "singlet", "spins_tried": ["singlet"], "coordination_number": 6, "shape": "octahedral", "opposite_each_other": ["Cl and Cl", "Cl and Cl", "Cl and OH"], "bonds_to_the_centre": [{"donor": "Cl", "B3LYP-D4_lengths_Å": [2.369, 2.369, 2.372, 2.372, 2.387], "ωB97M-V_bond_orders": [0.46, 0.47, 0.47, 0.47, 0.45]}, {"donor": "OH", "B3LYP-D4_lengths_Å": [2.025], "ωB97M-V_bond_orders": [0.48]}], "ωB97M-V_charges_e": {"Pt": 1.27, "Cl, on average": -0.54, "OH": -0.56}, "most_positive_proton": {"on": "O", "ωB97M-V_charge_e": 0.371, "B3LYP-D4_bond_length_Å": 0.971}, "ωB97M-V_levels_eV": {"highest filled": -9.498, "lowest empty": -0.885}, "ωB97M-V_dipole_D": 1.89, "ωB97M-V_SMD_solvation_energy_kJ_per_mol": -710.5, "CCSD_T1_diagnostic": 0.0163, "B3LYP-D4_zero_point_energy_kJ_per_mol": 50.1, "symmetry_number": 4, "searched": {"relaxations by the learned potential": 704, "constitutions ranked by DFT": 7, "forms that DFT began to relax": 7}, "B3LYP-D4_harmonic_wavenumbers_cm⁻¹": "122 131 132 140 151 153 161 166 218 234 291 294 296 300 310 524 993 3755", "B3LYP-D4_atoms_Å": "Pt 0.000 0.000 0.000; Cl 0.686 1.382 1.803; Cl 2.178 -0.924 -0.113; Cl -2.144 1.007 0.034; Cl -0.664 -1.360 -1.827; Cl -0.721 -1.678 1.538; O 0.597 1.431 -1.303; H 1.527 1.215 -1.477", "its_clusters_with_outer_waters": [{"hydrogen_bonds_given_to_the_outer_waters": 0, "hydrogen_bonds_taken_from_them": 6, "ωB97M-V_charge_on_them_e": -0.38, "B3LYP-D4_bonds_to_the_centre_Å": {"Cl": [2.348, 2.359, 2.37, 2.372, 2.388], "OH": [2.029]}, "ωB97M-V_chemical_potential_less_that_with_no_outer_waters_kJ_per_mol": -5.1}], "the_first_cluster's_B3LYP-D4_atoms_Å": "Pt 0.000 0.000 0.000; Cl 0.780 0.325 2.214; Cl 1.918 -1.339 -0.478; Cl -1.875 1.337 0.460; Cl -0.714 -0.260 -2.233; Cl -1.203 -1.924 0.691; O 1.033 1.651 -0.570; H 1.177 1.563 -1.527; O 3.018 0.205 -3.133; H 2.614 -0.285 -2.390; H 2.297 0.750 -3.484; O 4.831 -1.278 4.046; H 4.637 -0.954 3.134; H 4.783 -2.243 3.977; O 6.188 -0.388 -0.434; H 5.817 0.372 -0.955; H 7.073 -0.102 -0.161; O 2.998 4.333 2.232; H 3.212 3.536 1.686; H 2.803 5.016 1.553; O 4.935 1.671 -1.723; H 4.417 1.964 -0.936; H 4.273 1.200 -2.279; O 0.386 3.558 2.732; H 0.414 2.590 2.613; H 1.333 3.838 2.663; O 0.141 4.136 0.018; H 0.080 4.023 0.996; H 0.407 3.225 -0.280; O 3.431 2.202 0.557; H 3.732 1.384 1.013; H 2.538 1.967 0.186; O 2.234 5.895 0.013; H 1.449 5.294 -0.067; H 1.861 6.779 0.150; O 4.288 -0.281 1.533; H 3.523 -0.715 1.111; H 5.024 -0.383 0.878; O -0.066 -3.965 -1.563; H -0.480 -3.378 -0.899; H 0.759 -3.503 -1.778; O -2.295 4.830 -1.036; H -1.418 4.579 -0.651; H -2.185 5.752 -1.312"}], "run_times": ["a search by a learned potential (OrbMol-v2, with a cheap continuum), with single points by B3LYP-D4 in C-PCM water in PySCF, 3 runs (3 to 12 atoms): 18 to 68 s each on 8 vCPUs (AMD EPYC).", "relaxation of the likeliest forms by B3LYP-D4 in C-PCM water, in PySCF, 4 runs (8 to 9 atoms): 121 to 352 s each on 8 vCPUs (AMD EPYC, Intel Xeon).", "a search by a learned potential (OrbMol-v2, with a cheap continuum), with single points and forces by B3LYP-D4 in C-PCM water in PySCF, 2 runs (8 to 12 atoms): 83 to 117 s each on 8 vCPUs (AMD EPYC).", "a search by a learned potential (OrbMol-v2, with a cheap continuum and a closed-shell stand-in for the centre), with single points and forces by B3LYP-D4 in C-PCM water in PySCF, 4 runs (8 to 11 atoms): 96 to 142 s each on 8 vCPUs (AMD EPYC).", "relaxation of the likeliest forms by B3LYP-D4 in C-PCM water, in PySCF (3 atoms): 17 s on 4 vCPUs (AMD EPYC).", "vibrations by B3LYP-D4 in C-PCM water, in PySCF (3 atoms): 5 s on 4 vCPUs (AMD EPYC).", "def2-TZVPD single points in PySCF, in four functionals in SMD water, and in ωB97M-V also in C-PCM and a vacuum, 8 runs (1 to 9 atoms): 9 to 379 s each on 4 vCPUs (AMD EPYC).", "vibrations by B3LYP-D4 in C-PCM water, in PySCF, 2 runs (8 to 9 atoms): 117 to 165 s each on 16 vCPUs (AMD EPYC).", "a search of outer waters by a learned potential (OrbMol-v2, with a cheap continuum), 5 runs (37 to 45 atoms): 419 to 782 s each on 32 vCPUs (AMD EPYC).", "relaxation with outer waters by B3LYP-D4 in C-PCM water, in PySCF, 7 runs (37 to 45 atoms): 310 to 1,029 s each on 16 vCPUs (AMD EPYC, Intel Xeon).", "a search of outer waters by a learned potential (OrbMol-v2, with a cheap continuum), with a closed-shell stand-in for the centre, 2 runs (44 to 45 atoms): 955 to 1,366 s each on 32 vCPUs (AMD EPYC).", "vibrations with outer waters by B3LYP-D4 in C-PCM water, in PySCF, 7 runs (37 to 45 atoms): 642 to 1,978 s each on 32 vCPUs (AMD EPYC, Intel Xeon).", "def2-TZVPD single points in PySCF, in three functionals in SMD water, 2 runs (44 to 45 atoms): 1,048 to 1,270 s each on 16 vCPUs (AMD EPYC).", "single point by B3LYP-D4 in C-PCM water, in PySCF (1 atoms): 11 s on 4 vCPUs (AMD EPYC).", "def2-TZVPD single points in PySCF, in three functionals in SMD water, 3 runs (37 atoms): 535 to 639 s each on 8 vCPUs (AMD EPYC, Intel Xeon)."]}